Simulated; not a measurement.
{"material": "amorphous SiO₂/largely crystalline HfO₂ with an oxide layer of Nd", "family": "dipole layers between amorphous silica and largely crystalline hafnia", "design": {"dopant": "Nd", "codopant": null, "share": 50}, "added_cations_1e14_per_cm2": {"Nd": 7.26}, "method": "Learned potentials made this structure. NEP89 quenched the two films, and PET-MAD relaxed them, and then, with every mass set to 25 u, melted the middle of the stack at 5000 K, held it at 3200 K for 4.5 ps, cooled it to 1400 K in 9 ps and then to 100 K, and relaxed it. r²SCAN in our DFT code at 500 eV (PAW, Γ point, dipole correction) then relaxed it for up to 12 steps, towards 0.12 eV/Å. Atoms tagged 0 stayed where the potentials put them, and those tagged 2 moved as one body. The undoped stacks' and crystalline oxides' values were calculated beforehand in our DFT code, with the same PAW files. A threshold shift is the vacuum step of a blank, which is the same stack with a layer of HfO₂, less this stack's. The learned potential is poor for open 4f shells, so it melted La in place of Nd, and only the DFT relaxation tells the two apart. There Nd is trivalent, with its 4f electrons held in the core, so their levels are left out of the gap.", "check_against_measurements": "This method missed its check: for six elements, differences between mean shifts were 0.32 V off, where 0.25 was allowed and predicting no change gives 0.44. That supports a large change's direction, and not its size. The other quantities are unchecked. No measured shift was compared for Nd.", "limits": "There is no silicon channel, gate metal or fixed charge, and the layer was put at the interface by hand. The potentials have no explicit long-range electrostatics. PET-MAD's energies favour large dipoles more than r²SCAN's do, so it probably exaggerates differences between layers. The slab's free faces can set its gap. The melt's height is fixed by an assumed volume for each oxide, which the added thickness mostly repeats.", "note": "This is one small glass. Its step scatters from glass to glass by 0.6 to 1.2 V, depending on the layer, so only the mean of many is a prediction. A state's shares are as our DFT code divides it among the atoms, and another division would give other shares.", "caution": "Some of these results are doubtful; see the notes after them.", "zero_of_the_shifts": "The blank only adds HfO₂ to HfO₂, which should shift nothing, yet its vacuum step lies 0.26 ± 0.05 V from that of the stack with no layer, for an unknown cause. So the zero of these shifts is unsure by about that much, and those from the blank were mostly more negative than the measured ones.", "threshold_shift_of_all_cells_V": {"mean": -0.508, "standard_error": 0.069, "cells": 127, "mean_from_the_stack_with_no_layer": -0.242}, "r2SCAN": {"vacuum_step_hafnia_less_silica_eV": -1.996, "slab_gap_eV": 3.404, "highest_filled_state_shares": {"Si": 0.01, "O": 0.92, "Hf": 0.0, "Nd": 0.07}, "lowest_empty_state_shares": {"Si": 0.0, "O": 0.39, "Hf": 0.61, "Nd": 0.0}, "threshold_shift_V": 0.079, "largest_force_left_eV_per_angstrom": 0.11, "dopants": {"Nd": {"effective_coordination_number": 4.76, "oxygen_bond_angstrom": 2.345, "share_of_its_oxygens_on_Si": 0.48, "share_of_its_oxygens_on_Hf": 0.52}}, "Si_O_Si_bridges": 40, "oxygens_on_one_Si": 16, "O_O_bonds": 0}, "structure_from_the_learned_potentials": {"cell_angstrom": [10.5, 10.5, 29.0], "elements": "Si Si O O Si O Si O O O O O Si O O O Si O O O O Si O O Si O O O O O Si O O O O O O Si O O Si O O O Si O O O O O O Si O Si O O O Si O Si Si O Si Si Si Si Si O Si O Si O O O O Hf O Hf O O Hf O O Hf Hf Hf O Hf Hf O Hf O O O O O O O O Hf Hf O O O Hf Hf O Hf O O O O O Hf O O Hf Hf O O O Hf O O O O O Hf O O O Hf Hf O O O O Hf Hf Hf O O O O O O O O Nd Nd O O O Nd Nd Nd O Nd O O Nd Nd O O", "tags": "11101100101010010100111100111001100011101110011100100000011110100000011022212222111112112111122221212221221222112112221111211121112221221121212111111111111111111111", "positions_angstrom": [[3.798, 9.672, 13.984], [8.218, 6.571, 15.05], [9.435, 7.674, 9.724], [8.092, 8.083, 7.506], [9.304, 2.687, 9.128], [4.105, 0.122, 15.243], [3.524, 4.917, 7.531], [3.116, 3.634, 6.587], [2.731, 1.056, 10.04], [4.098, 6.416, 5.04], [4.078, 4.042, 11.519], [0.769, 2.7, 5.61], [1.304, 1.182, 9.217], [2.774, 8.664, 6.009], [2.64, 6.227, 7.172], [7.972, 1.699, 9.177], [5.498, 5.743, 5.672], [8.991, 3.911, 10.137], [1.29, 6.825, 5.084], [4.812, 10.078, 5.604], [5.859, 2.976, 16.468], [3.039, 4.987, 10.636], [9.419, 5.464, 15.145], [4.837, 9.868, 10.284], [6.309, 0.128, 5.798], [5.06, 5.32, 7.178], [1.14, 4.99, 13.957], [1.566, 4.685, 11.212], [3.322, 4.59, 9.082], [6.863, 2.955, 7.241], [2.055, 2.389, 6.567], [5.177, 1.676, 9.081], [0.443, 8.534, 12.072], [10.346, 6.828, 7.425], [1.585, 2.335, 8.125], [8.13, 5.674, 8.519], [2.206, 9.741, 13.511], [5.798, 9.58, 11.543], [6.167, 7.998, 11.627], [6.619, 6.899, 5.616], [0.607, 9.813, 13.078], [0.012, 1.966, 9.974], [8.049, 6.101, 11.249], [3.594, 10.123, 8.039], [2.75, 7.057, 5.779], [8.598, 7.763, 16.045], [6.409, 4.4, 10.368], [3.338, 6.523, 11.038], [6.418, 1.572, 5.038], [9.166, 7.465, 5.184], [9.999, 9.608, 14.257], [3.431, 10.082, 6.432], [10.021, 4.987, 5.673], [7.791, 7.989, 5.898], [2.642, 0.963, 6.068], [6.151, 4.342, 5.064], [6.517, 0.387, 7.383], [0.568, 5.336, 15.411], [0.661, 10.284, 8.863], [4.093, 0.448, 9.356], [5.637, 4.188, 11.832], [9.66, 3.036, 7.594], [7.855, 5.06, 10.016], [9.029, 7.041, 8.345], [10.364, 6.546, 5.814], [6.956, 3.012, 5.608], [6.589, 1.735, 8.268], [8.534, 3.008, 5.211], [9.867, 3.431, 6.019], [0.066, 0.581, 12.239], [7.006, 6.789, 12.252], [7.341, 9.453, 5.345], [5.937, 7.406, 23.955], [8.329, 9.155, 21.948], [3.129, 0.405, 23.903], [9.027, 9.761, 15.945], [5.608, 2.156, 22.144], [9.746, 0.402, 22.433], [5.936, 0.406, 23.956], [3.08, 9.156, 21.946], [3.298, 5.698, 19.85], [1.968, 4.289, 19.378], [4.668, 5.645, 18.363], [5.689, 3.748, 18.425], [0.286, 3.792, 18.47], [7.08, 9.155, 23.533], [3.949, 9.026, 18.118], [8.083, 2.346, 19.897], [4.495, 7.406, 22.429], [7.417, 4.699, 17.943], [2.979, 9.07, 19.816], [4.326, 3.823, 20.289], [6.492, 9.434, 18.73], [5.608, 5.655, 22.143], [3.079, 2.157, 21.946], [0.687, 0.402, 23.959], [3.079, 5.659, 21.946], [7.798, 7.268, 13.592], [8.377, 3.906, 23.907], [8.27, 5.54, 19.699], [1.832, 5.653, 23.534], [5.936, 3.907, 23.957], [0.357, 9.154, 22.146], [5.57, 7.643, 16.385], [7.082, 5.655, 23.534], [1.832, 2.153, 23.534], [1.097, 6.74, 15.954], [7.081, 2.154, 23.534], [0.687, 3.904, 23.962], [3.127, 3.905, 23.902], [4.395, 7.497, 20.311], [2.03, 7.172, 19.46], [8.329, 2.156, 21.949], [8.107, 8.938, 19.81], [9.842, 5.545, 18.346], [3.129, 7.406, 23.905], [9.744, 7.403, 22.434], [4.496, 3.906, 22.429], [3.863, 0.438, 20.233], [9.594, 3.846, 20.282], [9.15, 9.326, 18.11], [5.444, 7.659, 18.326], [0.357, 5.653, 22.147], [4.0, 8.019, 14.025], [5.872, 5.666, 12.697], [1.229, 9.663, 19.128], [0.356, 2.154, 22.149], [5.132, 6.502, 14.85], [6.502, 1.852, 18.864], [3.908, 2.393, 18.004], [0.688, 7.403, 23.958], [1.833, 9.152, 23.533], [9.744, 3.903, 22.434], [9.266, 2.341, 18.16], [8.378, 7.406, 23.908], [8.378, 0.404, 23.906], [9.458, 7.43, 20.262], [10.417, 0.51, 18.512], [4.496, 0.407, 22.431], [3.056, 2.26, 19.769], [5.607, 9.156, 22.143], [1.209, 1.938, 19.077], [8.329, 5.657, 21.949], [9.095, 0.422, 20.206], [4.973, 10.109, 12.862], [0.771, 4.065, 16.47], [0.049, 0.34, 16.588], [6.95, 5.591, 15.277], [8.065, 3.427, 16.013], [3.292, 2.971, 15.439], [3.848, 5.176, 15.111], [2.19, 2.254, 13.836], [7.508, 0.473, 15.679], [0.367, 7.567, 17.965], [9.533, 9.74, 10.394], [0.576, 2.994, 12.591], [7.064, 7.134, 19.498], [7.496, 1.264, 13.32], [6.195, 3.013, 12.734], [6.966, 4.006, 20.228], [1.975, 6.866, 12.739], [5.41, 0.457, 17.214], [9.005, 2.7, 13.964], [7.231, 10.326, 11.461]]}, "structure_after_r2SCAN": {"cell_angstrom": [10.5, 10.5, 29.0], "elements": "Si Si O O Si O Si O O O O O Si O O O Si O O O O Si O O Si O O O O O Si O O O O O O Si O O Si O O O Si O O O O O O Si O Si O O O Si O Si Si O Si Si Si Si Si O Si O Si O O O O Hf O Hf O O Hf O O Hf Hf Hf O Hf Hf O Hf O O O O O O O O Hf Hf O O O Hf Hf O Hf O O O O O Hf O O Hf Hf O O O Hf O O O O O Hf O O O Hf Hf O O O O Hf Hf Hf O O O O O O O O Nd Nd O O O Nd Nd Nd O Nd O O Nd Nd O O", "tags": "11101100101010010100111100111001100011101110011100100000011110100000011022212222111112112111122221212221221222112112221111211121112221221121212111111111111111111111", "positions_angstrom": [[3.834, 9.632, 13.916], [8.211, 6.525, 15.023], [9.39, 7.682, 9.732], [8.092, 8.083, 7.506], [9.308, 2.671, 9.121], [4.14, 0.101, 15.164], [3.524, 4.917, 7.531], [3.116, 3.634, 6.587], [2.736, 1.031, 10.038], [4.098, 6.416, 5.04], [4.051, 4.038, 11.487], [0.769, 2.7, 5.61], [1.308, 1.187, 9.222], [2.774, 8.664, 6.009], [2.64, 6.227, 7.172], [7.983, 1.673, 9.164], [5.498, 5.743, 5.672], [8.966, 3.881, 10.131], [1.29, 6.825, 5.084], [4.812, 10.078, 5.604], [5.844, 2.926, 16.342], [3.002, 4.973, 10.614], [9.395, 5.397, 15.184], [4.897, 9.864, 10.248], [6.309, 0.128, 5.798], [5.06, 5.32, 7.178], [1.048, 5.035, 13.867], [1.536, 4.682, 11.217], [3.287, 4.562, 9.068], [6.863, 2.955, 7.241], [2.055, 2.389, 6.567], [5.175, 1.683, 9.077], [0.481, 8.534, 12.004], [10.346, 6.828, 7.425], [1.585, 2.335, 8.125], [8.13, 5.674, 8.519], [2.255, 9.732, 13.439], [5.87, 9.552, 11.488], [6.244, 7.974, 11.541], [6.619, 6.899, 5.616], [0.663, 9.805, 13.02], [0.026, 1.987, 9.984], [8.099, 6.03, 11.266], [3.594, 10.123, 8.039], [2.75, 7.057, 5.779], [8.615, 7.731, 15.997], [6.387, 4.418, 10.332], [3.321, 6.51, 10.984], [6.418, 1.572, 5.038], [9.166, 7.465, 5.184], [10.059, 9.549, 14.197], [3.431, 10.082, 6.432], [10.021, 4.987, 5.673], [7.791, 7.989, 5.898], [2.642, 0.963, 6.068], [6.151, 4.342, 5.064], [6.517, 0.387, 7.383], [0.567, 5.337, 15.361], [0.632, 10.308, 8.853], [4.102, 0.443, 9.35], [5.605, 4.203, 11.779], [9.66, 3.036, 7.594], [7.853, 5.044, 9.998], [9.029, 7.041, 8.345], [10.364, 6.546, 5.814], [6.956, 3.012, 5.608], [6.589, 1.735, 8.268], [8.534, 3.008, 5.211], [9.867, 3.431, 6.019], [0.128, 0.573, 12.186], [7.044, 6.765, 12.213], [7.341, 9.453, 5.345], [5.84, 7.427, 23.811], [8.233, 9.176, 21.804], [3.033, 0.426, 23.758], [8.988, 9.752, 15.808], [5.511, 2.176, 22.0], [9.65, 0.422, 22.289], [5.84, 0.427, 23.811], [2.983, 9.177, 21.802], [3.248, 5.712, 19.694], [1.927, 4.273, 19.289], [4.623, 5.649, 18.23], [5.652, 3.762, 18.285], [0.254, 3.802, 18.356], [6.984, 9.176, 23.388], [3.962, 9.097, 17.986], [8.025, 2.367, 19.749], [4.398, 7.426, 22.284], [7.38, 4.707, 17.818], [2.933, 9.089, 19.645], [4.282, 3.824, 20.14], [6.498, 9.447, 18.52], [5.511, 5.676, 21.999], [2.982, 2.177, 21.802], [0.591, 0.423, 23.814], [2.982, 5.679, 21.802], [7.825, 7.235, 13.563], [8.281, 3.927, 23.763], [8.215, 5.558, 19.549], [1.736, 5.673, 23.389], [5.84, 3.927, 23.813], [0.261, 9.175, 22.001], [5.573, 7.588, 16.256], [6.985, 5.675, 23.39], [1.736, 2.174, 23.389], [1.085, 6.727, 15.943], [6.985, 2.175, 23.39], [0.59, 3.924, 23.817], [3.031, 3.926, 23.757], [4.334, 7.515, 20.169], [1.999, 7.179, 19.267], [8.232, 2.177, 21.805], [8.059, 8.957, 19.656], [9.818, 5.55, 18.233], [3.032, 7.426, 23.76], [9.648, 7.424, 22.29], [4.399, 3.927, 22.285], [3.804, 0.451, 20.119], [9.532, 3.865, 20.153], [9.134, 9.325, 17.967], [5.407, 7.683, 18.179], [0.26, 5.674, 22.002], [3.982, 7.974, 13.943], [5.866, 5.674, 12.647], [1.194, 9.66, 18.914], [0.26, 2.174, 22.004], [5.108, 6.437, 14.73], [6.428, 1.858, 18.767], [3.846, 2.349, 17.842], [0.592, 7.424, 23.814], [1.737, 9.173, 23.388], [9.648, 3.924, 22.29], [9.203, 2.385, 18.005], [8.281, 7.426, 23.764], [8.282, 0.425, 23.762], [9.403, 7.453, 20.116], [10.368, 0.522, 18.368], [4.4, 0.428, 22.286], [3.007, 2.272, 19.619], [5.511, 9.177, 21.998], [1.151, 1.94, 18.958], [8.232, 5.678, 21.804], [9.044, 0.444, 20.064], [5.05, 10.052, 12.824], [0.851, 4.05, 16.387], [-0.071, 0.435, 16.447], [6.941, 5.538, 15.202], [8.046, 3.422, 15.889], [3.265, 2.971, 15.434], [3.826, 5.125, 15.037], [2.117, 2.268, 13.833], [7.428, 0.422, 15.516], [0.276, 7.581, 17.873], [9.594, 9.739, 10.41], [0.522, 2.969, 12.589], [7.012, 7.159, 19.363], [7.35, 1.272, 13.262], [6.138, 3.026, 12.694], [6.907, 4.028, 20.087], [1.927, 6.837, 12.636], [5.422, 0.482, 17.079], [8.948, 2.667, 13.865], [7.305, 10.313, 11.455]]}, "notes_on_the_results": {"known_limit": "Where our DFT code holds a lanthanide's 4f shell in the core, it uses pslibrary's PAW files with an added f projector. That projector was set by agreement with VASP, so a repeat in VASP isn't wholly independent. "}, "run_times": ["melt and quench of 2 cells with the learned potential PET-MAD, 64 runs (164 atoms): 2,869 to 5,592 s each on 4 vCPUs (AMD EPYC, Intel Xeon).", "r²SCAN relaxation in our DFT code, 127 runs (164 atoms): 146 to 1,504 s each on 16 vCPUs (AMD EPYC, Intel Xeon).", "HSE06 single point in our DFT code, 4 runs (164 atoms): 504 to 680 s each on 16 vCPUs (AMD EPYC, Intel Xeon)."]}